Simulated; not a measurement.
{"formula": "C22H16N2O12", "space_group": "P-1", "property": "orbital make-up of the electronic states", "method": {"name": "r²SCAN+rVV10, with Löwdin's projections of the states", "program": "our DFT code", "known_error": "In our tests on 61 crystals, our DFT code and VASP agreed within 0.05 eV on a centre and 1 point on a share nine times in ten, but another choice of orbitals often changes a share by 10 to 60% of itself, and typically moves a centre by 0.1 eV, or by 0.3 for an early metal's d and 0.7 for a metal's p."}, "notes": ["Our DFT code projects the states on free atoms' orbitals, made orthogonal by Löwdin's method, and our own script averages over energy, so counts and shares are approximate.", "A shell's centre is the mean energy of the middle 80% of its filled states, over all its element's atoms, and its marks are the means around their 10% and 90% points. Its count includes its share of the bonds, so a formally empty shell has one too.", "Energies are from the valence-band top, and states are counted down to −12 eV. A shell may have gaps between its marks, so its centre is a mean and needn't be a level. Weight in a distant band can pull a mark far out, and the centre too.", "The shares of the highest filled and the lowest empty state are means over any states that are degenerate with them. Those within 0.3 eV can differ, since a flatter band nearby can outweigh that state.", "The rest of the states lies in shells that aren't named, such as most elements' outer s, or in no orbital, as between the atoms.", "The remaining notes are on the crystal's structure and ground state.", "In a crystal of molecules, the gap in r²SCAN+rVV10 was typically 35 to 45% narrower than by G₀W₀ in our tests."], "caution": "Some of these results are doubtful; see the notes after them.", "structure": {"cell": {"a": 7.086, "b": 7.373, "c": 9.874, "alpha": 71.28, "beta": 85.63, "gamma": 76.25}, "sites": [["C", "2i", 0.0211, 0.0613, 0.1197], ["C", "2i", 0.0713, 0.0951, 0.2552], ["C", "2i", 0.0954, 0.8082, 0.9975], ["C", "2i", 0.11, 0.8749, 0.1122], ["C", "2i", 0.2136, 0.6026, 0.0125], ["C", "2i", 0.2335, 0.4024, 0.4872], ["C", "2i", 0.2798, 0.1999, 0.5499], ["C", "2i", 0.2801, 0.5198, 0.5578], ["C", "2i", 0.3739, 0.1186, 0.6821], ["C", "2i", 0.4156, 0.2416, 0.7502], ["C", "2i", 0.4332, 0.9008, 0.7426], ["H", "2i", 0.0583, 0.628, 0.8248], ["H", "2i", 0.1645, 0.467, 0.3834], ["H", "2i", 0.1976, 0.7753, 0.2024], ["H", "2i", 0.2444, 0.1036, 0.4972], ["H", "2i", 0.2498, 0.6788, 0.5173], ["H", "2i", 0.4006, 0.5299, 0.7338], ["H", "2i", 0.4139, 0.3192, 0.119], ["H", "2i", 0.4841, 0.1918, 0.854], ["O", "2i", 0.0321, 0.2735, 0.2625], ["O", "2i", 0.1552, 0.9557, 0.3529], ["O", "2i", 0.1885, 0.5139, 0.9275], ["O", "2i", 0.3357, 0.5254, 0.1125], ["O", "2i", 0.3885, 0.7977, 0.6803], ["O", "2i", 0.4657, 0.1664, 0.1394], ["N", "2i", 0.3687, 0.4358, 0.6857]], "relaxed_in": "r²SCAN+rVV10", "starting_structure": "a measured one from the Crystallography Open Database"}, "values": {"filled_shells": {"C 2p": {"electrons_per_atom": 2.5, "centre_eV": -5.08, "lower_mark_eV": -9.9, "upper_mark_eV": -1.2}, "H 1s": {"electrons_per_atom": 0.6, "centre_eV": -6.4, "lower_mark_eV": -10.3, "upper_mark_eV": -3.2}, "O 2p": {"electrons_per_atom": 4.7, "centre_eV": -3.07, "lower_mark_eV": -7.6, "upper_mark_eV": -0.4}, "N 2p": {"electrons_per_atom": 3.5, "centre_eV": -6.78, "lower_mark_eV": -11.4, "upper_mark_eV": -2.5}}, "shares_within_0.3_eV_of_the_valence_band_top_percent": {"O 2p": 89, "C 2p": 9, "the rest": 2}, "shares_within_0.3_eV_of_the_conduction_band_bottom_percent": {"C 2p": 75, "O 2p": 16, "N 2p": 6, "the rest": 3}, "shares_of_the_highest_filled_state_percent": {"O 2p": 91, "C 2p": 7, "the rest": 2}, "shares_of_the_lowest_empty_state_percent": {"C 2p": 75, "O 2p": 17, "N 2p": 4, "the rest": 4}}, "ground_state": {"method": "r²SCAN+rVV10", "program": "our DFT code", "energy_above_hull_meV_per_atom": 184, "magnetic_order": "none"}, "notes_on_the_results": {"notes": ["What a shell has below the lowest energy that is counted, as in the 2s bands of N, O and F, is left out, so its count can be short. That limit may run through a band here, so the marks and centres of H 1s and N 2p may depend on it."]}, "run_times": {"this_property": ["Our DFT code, r²SCAN+rVV10 single point with density of states (52 atoms, 48 k-points, 384-point k-mesh for the density of states): 96 s on 16 vCPUs (AMD EPYC)."]}}